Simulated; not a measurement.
{"formula": "LaRh2PdB", "space_group": "P4/mmm", "property": "plasma frequency and Fermi velocity", "method": {"name": "r²SCAN", "program": "The DFT code and BoltzTraP2 26.3.1", "known_error": "In our tests on 28 metals, its plasma frequencies missed the measured ones by 13% in the median and were mostly too high, most of all in the magnets Fe and FeSn, at 1.7 and 2.6 times the measured."}, "notes": ["BoltzTraP2 interpolated the bands from 245 irreducible k-points. The sums over the Fermi surface are at 300 K, without spin–orbit coupling. The plasma frequency is Drude's, unscreened. All electrons are taken to have one mean free path λ, which isn't calculated. Correlations that make electrons heavier are left out."], "structure": {"cell": {"a": 4.275, "c": 4.314}, "sites": [["La", "1a", 0, 0, 0], ["Rh", "2e", 0, 0.5, 0.5], ["Pd", "1c", 0.5, 0.5, 0], ["B", "1d", 0.5, 0.5, 0.5]], "relaxed_in": "r²SCAN", "starting_structure": "a calculated one from the Open Quantum Materials Database"}, "values": {"plasma_frequency_eV": 2.8, "rms_fermi_velocity_1e5_m_per_s": 6.21, "resistivity_times_mean_free_path_1e-16_ohm_m2": 43.3, "lowest_plasma_frequency_eV": 2.35, "highest_plasma_frequency_eV": 2.99, "resistivity_times_mean_free_path_along_best_axis_1e-16_ohm_m2": 38.1, "resistivity_times_mean_free_path_along_worst_axis_1e-16_ohm_m2": 59.8}, "ground_state": {"method": "r²SCAN", "program": "dft", "energy_above_hull_meV_per_atom": 13, "magnetic_order": "none"}, "notes_on_the_results": {"notes": ["The plasma frequency is 2.99 eV in the ab plane and 2.35 along c, with a root mean square of 2.80. On their own k-mesh, these sums have 0.12 states per eV and atom at the Fermi level.", "The resistivity times λ is 38.1 × 10⁻¹⁶ Ω m² in the ab plane and 59.8 along c, with a harmonic mean of 43.3."]}, "run_times": {"this_property": ["r²SCAN single point with band energies, 3 runs (5 atoms, 588 k-points): from 10 s (bands at 100 k-points) to 13 s (bands at 320 k-points) on 4 vCPUs (AMD EPYC), summing to 35 s.", "BoltzTraP2, band interpolation and Boltzmann transport, 2 runs (5 atoms, 3 bands): 6 s (245 irreducible k-points) and 8 s (100 irreducible k-points) on 4 vCPUs (Intel Xeon).", "Together these used 3.3 vCPU-minutes."]}}